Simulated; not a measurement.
{"formula": "SrNiRuO6", "space_group": "C2", "property": "Mössbauer parameters", "of": {"nucleus": "99Ru"}, "method": {"name": "r²SCAN", "program": "dft", "known_error": "In our tests its isomer shifts missed 11 measured ones by 0.06 mm/s on average, of a range of 1.9."}, "notes": ["Those differ slightly, which adds to the error of any difference between the runs, and can by itself fail a check.", "The parameters are for atoms at rest. Velocities are for the γ ray of 89.4 keV. They are calculated without the U, on the structure and in the magnetic order that r²SCAN+U gave. The coupling is eQVzz, for the excited level's tabulated quadrupole moment Q of +231 mb (Stone, IAEA, INDC(NDS)-0833, 2021).", "The hyperfine field rests on the calculated magnetic order, leaves out its orbital and dipolar parts, which can be as large, and isn't given as a value. In our tests on two oxides, with parallel spins, it was 0.9 and 2.9 times the measured one.", "The isomer shift is against Ru metal, from the density at the nucleus by a straight line that is fitted to the measured shifts of 11 sites. Four of those are complex ions, which we calculated in salts of our own choice. We haven't compared this nucleus's calculated couplings with measured ones.", "The gradients are those of the magnetic state, whose order, uneven filling of the orbitals or slight distortion can give a site a gradient or an asymmetry that the structure's symmetry forbids.", "The gradient at Ru depends on how its open d shell is filled, which spin–orbit coupling, left out here, can change. In our tests on four salts of Fe with nearly degenerate d orbitals, the splittings were mostly 1.6 to 3 times too large.", "The remaining notes are on the crystal's structure and ground state.", "r²SCAN+U can choose the wrong magnetic order, or give one to a crystal that really has none."], "caution": "The crystal's structure or ground state is in some doubt; see the notes after the results.", "structure": {"cell": {"a": 4.941, "b": 8.76, "c": 5.373, "beta": 91.28}, "sites": [["Sr", "2a", 0, 0, 0], ["Ni", "2b", 0, 0.3349, 0.5], ["Ru", "2b", 0, 0.6626, 0.5], ["O", "4c", 0.1197, 0.4965, 0.3062], ["O", "4c", 0.1898, 0.8134, 0.3028], ["O", "4c", 0.1877, 0.1983, 0.3045]], "relaxed_in": "r²SCAN+U (U = 2.4 eV on Ni)", "starting_structure": "a calculated one from the Alexandria database"}, "values": {"sites": {"Ru": {"isomer_shift_mm_per_s": 0.33, "quadrupole_coupling_mm_per_s": -0.73, "Vzz_1e21_V_per_m2": -9.45, "asymmetry": 0.21, "Vzz_axis": "at 83° to its shortest bond (to O)", "contact_hyperfine_field_T": null}}}, "ground_state": {"method": "r²SCAN+U", "program": "dft", "energy_above_hull_meV_per_atom": 74, "magnetic_order": "ferromagnetic", "kind_of_order_is_decided_in_this_method": false}, "notes_on_the_results": {"notes": ["At Ru the calculation gives a contact hyperfine field of −31.0 T, counted as positive along the crystal's net spin moment.", "By Löwdin's projections, Ru's d orbitals hold 5.89 electrons, and dxy + dx²−y² − (dxz + dyz)/2 − dz² is −0.27, with z along the axis of Vzz. These counts move charge from anions to cations, so they compare only between sites with like neighbours, and to about 0.03 electron. A positive imbalance makes Vzz more positive, but uneven p orbitals, which aren't counted, often outweigh it.", "The remaining notes are on the crystal's structure and ground state.", "The magnetic order is undecided, since the lowest states are too close to rank with confidence.", "The crystal has moments on Ru, which has no U, and in our tests on such compounds so narrow a gap in r²SCAN+U was typically a seventh of HSE06's.", "The ground state leaves out spin–orbit coupling, which is strong on Ru, and can change or remove the moments, and with them the order and any gap."]}, "run_times": {"this_property": ["r²SCAN single point (9 atoms, 80 k-points, spin-polarised): 14 s on 4 vCPUs (AMD EPYC).", "r²SCAN single point (9 atoms, 300 k-points, spin-polarised): 13 s on 16 vCPUs (AMD EPYC).", "r²SCAN single point with electric field gradients (9 atoms, 300 k-points, spin-polarised): 29 s on 16 vCPUs (AMD EPYC).", "r²SCAN single point (9 atoms, 300 k-points, spin-polarised): 28 s on 16 vCPUs (AMD EPYC).", "Together these used 20 vCPU-minutes."]}}